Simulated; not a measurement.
{"formula": "BaHf4Se8", "space_group": "R-3m", "property": "Bader charges", "method": {"name": "r²SCAN+rVV10, with Bader's analysis of the density", "program": "our DFT code", "known_error": "In our tests on over 100 crystals, our DFT code's and VASP's mean charges of an element differed by 0.01 e in the median, and by about 0.3 e at most, in perchlorates, where our DFT code's match a calculation with all the electrons."}, "notes": ["Sites are numbered by element in the order of the structure's list, and are given only where an element's atoms differ by 0.05 e or more.", "A Bader charge is not an oxidation state: in a salt it's usually smaller, and in an alloy it also counts how the atoms share the space.", "Our own script averages the atoms' charges, and gives any maximum of the density on a bond between two like atoms of a non-metal or metalloid to those atoms.", "Electrons between the atoms, as in an electride, count as an atom's unless the density has a maximum there.", "The values leave out spin–orbit coupling."], "values": {"mean_charges_e": {"Ba": 1.5, "Hf": 1.98, "Se": -1.18}, "charges_of_unlike_sites_e": {"Se1": -1.13, "Se2": -1.2}, "mean_basin_volumes_Å3": {"Ba": 29.7, "Hf": 13.5, "Se": 34.4}}, "structure": {"cell": {"a": 7.485, "c": 23.36}, "sites": [["Ba", "3a", 0, 0, 0], ["Hf", "3b", 0, 0, 0.5], ["Hf", "9d", 0.5, 0, 0.5], ["Se", "6c", 0, 0, 0.2341], ["Se", "18h", 0.164, 0.836, 0.568]], "relaxed_in": "r²SCAN+rVV10", "starting_structure": "a calculated one from the Alexandria database"}, "ground_state": {"method": "r²SCAN+rVV10", "program": "our DFT code", "energy_above_hull_meV_per_atom": 18, "magnetic_order": "none"}, "notes_on_the_results": {"notes": ["The basins leave out 5% of the cell, where the density is under 0.001 electrons per bohr³."]}, "run_times": {"this_property": ["Our DFT code, r²SCAN+rVV10 single point with Bader charges (13 atoms, 245 k-points): 22 s on 16 vCPUs (AMD EPYC)."]}}